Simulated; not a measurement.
{"formula": "Sr3CaO4", "space_group": "Cmmm", "property": "relaxed structure and formation energy", "method": {"name": "r²SCAN", "program": "dft", "known_error": "On oxides and halides in our tests, it missed measured formation enthalpies by 0.07 eV per atom and volumes by 1% on average. Its competing phases and elements may have used any of our builds. Put on one zero, their energies agreed within 0.13 meV per atom in nine of ten, but about one magnetic run in fifty ended in another state."}, "notes": ["A learned potential took the relaxation's first steps, and DFT finished it. No distortion of lower symmetry was looked for, except any that an order of spins or orbitals brings, so the crystal may be unstable against one.", "The hull is built from a list of measured and predicted phases of these elements, in the same method. Most of those were relaxed by a learned potential and then loosely by DFT, which in a few left the potential's cell as it was.", "A label such as Sr1 counts that element's sites, in the structure's order.", "The formation energy is relative to fcc Sr (ferromagnetic in r²SCAN, unlike the real metal; the moments lower that metal by about 8 meV per Sr atom), fcc Ca and O₂ molecules.", "The gap in r²SCAN is typically 20 to 30% too narrow, by our tests."], "values": {"formation_energy_eV_per_atom": -3.01, "energy_above_hull_meV_per_atom": 27, "cohesive_energy_eV_per_atom": 5.36, "band_gap_eV": 3.78, "gap_is_direct": false, "least_direct_gap_eV": 3.81, "density_g_per_cm3": 4.66, "volume_Å3_per_atom": 16.33, "magnetic_order": "none", "dimensions_of_bonding": 3, "is_polar": false, "nearest_neighbours_Å": {"Ca–O": 2.48, "Sr–O": 2.54}, "neighbours": {"Sr1": "6 O (4 at 2.58 and 2 at 2.59 Å) [SrO₆ octahedron]", "Sr2": "6 O at 2.54 Å [SrO₆ octahedron]", "Ca": "6 O (2 at 2.48 and 4 at 2.49 Å) [CaO₆ octahedron]", "O1": "2 Ca at 2.49 Å and 4 Sr (2 at 2.54 and 2 at 2.58 Å)", "O2": "1 Ca at 2.48 Å and 5 Sr (4 at 2.54 and 1 at 2.59 Å)"}, "shortest_distances_of_other_pairs_Å": {"Sr–Sr": 3.59, "Ca–Ca": 3.59, "Sr–Ca": 3.59}, "lowest_mixture_of_other_formulas": [{"formula": "SrO", "space_group": "Fm-3m", "share_of_atoms": 0.75, "formation_energy_eV_per_atom": -2.976, "structure_is_from": "the Materials Project"}, {"formula": "CaO", "space_group": "Fm-3m", "share_of_atoms": 0.25, "formation_energy_eV_per_atom": -3.219, "structure_is_from": "the Materials Project"}], "energy_above_that_mixture_meV_per_atom": 27}, "structure": {"cell": {"a": 7.181, "b": 10.146, "c": 3.587}, "sites": [["Sr", "2a", 0, 0, 0], ["Sr", "4f", 0.25, 0.25, 0.5], ["Ca", "2b", 0.5, 0, 0], ["O", "4h", 0.2589, 0, 0.5], ["O", "4i", 0, 0.2551, 0]], "relaxed_in": "r²SCAN", "before_relaxation": {"source": "a calculated one from the Alexandria database", "space_group": "Cmmm", "cell": {"a": 7.243, "b": 10.234, "c": 3.619}, "sites": [["Sr", "2a", 0, 0, 0], ["Sr", "4f", 0.25, 0.25, 0.5], ["Ca", "2b", 0.5, 0, 0], ["O", "4h", 0.2586, 0, 0.5], ["O", "4i", 0, 0.2549, 0]]}}, "notes_on_the_results": {"notes": ["Through its 6 O, Sr1 shares edges with 10 Sr and 2 Ca, and corners with 6 Ca. Through its 6 O, Sr2 shares edges with 8 Sr and 4 Ca, and corners with 6 Sr (Sr–O–Sr 177 to 178°). Through its 6 O, Ca shares edges with 10 Sr and 2 Ca, and corners with 6 Sr.", "Another structure of this formula, one from the Materials Project in space group Pm-3m, lies 11 meV per atom above the crystal.", "The relaxed crystal is itself among the listed phases, one from Alexandria.", "No moments survive from a start with parallel spins.", "The band gap is indirect, from Γ to the zone-boundary point k = (0, 1, 0.5). The least direct gap lies at Γ. Here k is in the reciprocal axes of the conventional cell."]}, "run_times": {"relaxation_and_ground_state": ["The learned potential PET-MAD, first guess at the structure, which DFT may not use (8 atoms): 10 s on 4 vCPUs (AMD EPYC).", "r²SCAN single point, 2 runs (8 atoms): 7 s (324 k-points) and 9 s (80 k-points, spin-polarised) on 4 vCPUs (AMD EPYC).", "r²SCAN relaxation (8 atoms, 80 k-points, 4 steps): 9 s on 4 vCPUs (AMD EPYC).", "r²SCAN single point with band energies, 2 runs (8 atoms, 80 k-points): 6 s (bands at 8 k-points) and 12 s (bands at 86 k-points) on 4 vCPUs (AMD EPYC).", "Together these used 3.5 vCPU-minutes."]}}